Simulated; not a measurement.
{"formula": "Rh2S3", "space_group": "Pbcn", "property": "core-level binding energy in X-ray photoemission", "of": {"line": "Rh 3d5/2"}, "method": {"name": "HSE06 without the valence electrons' spin–orbit coupling, with a core electron taken out of one atom in a supercell of 40 atoms, and the valence electrons relaxed (ΔSCF)", "program": "dft", "known_error": "In our tests without moments, this calculation in HSE06 put 15 measured lines of elements past Ti too low by 0.4 to 2.8 eV, so only differences between one element's crystals should be set against measurements."}, "notes": ["The hole leaves the supercell charged. The DFT code adds 0.12 eV for its periodic images, with the electrons' permittivity of 19.5 to 21.5 that it gives in r²SCAN.", "Counted from the valence band's top, an energy tells as much of that top as of the atom's charge, and a spectrum that is counted from the Fermi level would lie higher.", "The energies are the calculation's own, with no measured line to set their scale. In the supercell, the DFT code's search for a lower state of the electrons was off. Satellites, vibrations and surfaces are left out."], "caution": "The crystal's structure or ground state is in some doubt; see the notes after the results.", "structure": {"cell": {"a": 8.514, "b": 6.005, "c": 6.163}, "sites": [["Rh", "8d", 0.1064, 0.2487, 0.0327], ["S", "4c", 0, 0.548, 0.25], ["S", "8d", 0.1515, 0.1092, 0.3935]], "relaxed_in": "r²SCAN", "starting_structure": "a measured one from the Crystallography Open Database"}, "values": {"binding_energy_from_the_valence_band_top_eV": 306.24, "counted_from": "the valence band's top"}, "ground_state": {"method": "r²SCAN", "program": "dft", "energy_above_hull_meV_per_atom": 0, "magnetic_order": "none"}, "notes_on_the_results": {"notes": ["The same calculation in plain r²SCAN gives 308.28 eV. Part of that difference is the core's own, and alike in all of the element's crystals.", "The remaining notes are on the crystal's structure and ground state.", "In r²SCAN, a gap as narrow as this crystal's is often half the real one, or less."]}, "run_times": {"this_property": ["HSE06 single point (20 atoms, 32 k-points): 28 s on 16 vCPUs (AMD EPYC).", "r²SCAN DFPT permittivity and Born charges with their ground state (20 atoms, 96 k-points, 336-point k-mesh for the density and further k-points of its own for the field's response): 3.3 min on 16 vCPUs (AMD EPYC).", "pydefect, image-charge correction: 1 s on 4 vCPUs (Intel Xeon).", "HSE06 ΔSCF core-level binding energy from a ground state and a spin-polarised core-hole run (40 atoms, 16 k-points): 23 min on 32 vCPUs (AMD EPYC).", "r²SCAN single point (20 atoms, 32 k-points): 5 s on 4 vCPUs (AMD EPYC).", "r²SCAN ΔSCF core-level binding energy from a ground state and a spin-polarised core-hole run (40 atoms, 16 k-points): 60 s on 16 vCPUs (AMD EPYC).", "Together these used 13 vCPU-hours."]}}